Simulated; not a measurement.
{"series": "XPS lines: the dangling bonds of one stack, in a stack of SiO₂ on the polar faces of Al₀.₂₅Ga₀.₇₅N", "what_changes": "its site. The atom with the hole differs too, as each member says", "about": "These values are gathered from the members' own records, and the series may have further members that aren't given here. A pair of members is compared in the methods that have both. The methods disagree on it if two put it in opposite orders, each by more than any stated margin, and it's otherwise too close to tell if one is within that margin. Signs are counted likewise. A percentage is null where the mean size is within the margin. Agreement between methods doesn't show that they're right.", "quantities": [{"quantity": "the change that the defect makes in an atom's N 1s binding energy, in eV, with the defect in charge −1", "methods_and_checks": ["XPS binding energies by ΔSCF in VASP 6.6.1, with plane waves to 420 eV and PAW potentials, in the screened hybrid HSE06, the meta-GGA r²SCAN and the GGA PBEsol, each self-consistent. A binding energy is the total energy with one core electron taken from one atom, less the ground state's, with the atoms held. The valence electrons relax about the hole. The hole is spherical and has no spin, and the other core electrons are frozen, so there are no multiplets, spin–orbit splittings, satellites or widths. The structures were relaxed beforehand in our DFT code's HSE06. The runs have the one k-point (¼, ¼, ¼). The electron leaves the cell, and the hole's periodic images are removed by this study's own solution of Komsa and Pasquarello's model, with the layers' calculated optical permittivities. That leaves a lone hole at its nearest interface, with the thick layer on each side going on for ever, and with any layer of under 8.5 Å between them as it is. No layer has free carriers. The defect has the lowest form that a search found near its site, from starts that were built by rule or proposed by learned potentials. It's named as it was built, and its bonds show what it became. Only a few of the added and near atoms have a hole. Most near ones were picked for a bond to an added atom or for the largest change of their potential in our DFT code, so they aren't typical. Each charge has the spin that a search for lower electronic states found in our DFT code, and keeps it with the hole. Of the charges that stayed at the defect, those given are up to three that HSE06 has lowest as the Fermi level crosses the gap of Al₀.₂₅Ga₀.₇₅N, with the one at its top, and the neutral one of a bare O vacancy. None under −4 was tried, and those over +4 only for some impurities and added protons. The defect's own images are removed by that model too, with static permittivities, and its cell is lined up with the clean stack at the far atoms. Each binding energy is calculated as a difference from the same line in a gas, and put on an absolute scale by the measured N 1s at 405.56 eV in NH₃ (as given in Huang, J. Chem. Theory Comput., 20, 7990, 2024). A shift uses no measured value. The valence edge of Al₀.₂₅Ga₀.₇₅N is its bulk's, at the layer's middle in the clean stack, in each functional's own bands, and a crystal's includes spin–orbit coupling. Its distance from this cell's last filled level is our DFT code's, with r²SCAN's for PBEsol. A measurement from the Fermi level is higher by that level's height over the edge. Against measurements, this study's HSE06 values (r²SCAN's at metals) were off on average by 0.32 eV (28.4%) in 55 shifts of atoms at interfaces or defects (with the right sign in 50 of the 51 of 0.3 eV or more), 0.33 eV (12.1%) in 16 shifts between layers (with the right sign in 16 of the 16 of 0.3 eV or more) and 0.42 eV (42% of a typical shift of 1 eV) in 38 lines counted from another element's or from a metal's Fermi level. Our marks are 25% with nine right signs in ten for each of the first two groups, and 0.5 eV for the third. By those, the first misses. Without GeO₂'s values, whose miss led us to change Ge's PAW file, the first group was 0.29 eV (26.6%) off, and the first misses. 49 more measured values have no calculated one. A measured peak's assignment to a bonding is itself often inferred, and some were measured on another shell, as Ga's and Ge's 3d. As a test of the frozen core, HSE06's shifts between gas molecules were set against all-electron ΔSCF in PySCF: N 1s was, on average over 5 shifts, 0.07 eV (2%) off. Each value is one atom's, in one small model, and atoms of one bonding differ by a few tenths of an eV in a glass. The core is frozen but for the hole."], "members": [{"member": "a dangling bond on Ga, backed by three N (built at H155), 0.2 Å into the Al₀.₂₅Ga₀.₇₅N from interface 1: N123, 2.2 Å from the defect's centre, with bonds to three Ga and one Al", "HSE06": -1.3, "r²SCAN": -1.23, "PBEsol": -1.16}, {"member": "a dangling bond on N, backed by two Al and one Ga (built at H174), 1.1 Å into the Al₀.₂₅Ga₀.₇₅N from interface 2: N15, 0.0 Å from the defect's centre, with bonds to two Al and one Ga", "HSE06": -2.84, "r²SCAN": -2.8, "PBEsol": -2.62}, {"member": "a dangling bond on N, backed by two Ga and one Al (built at H175), 1.0 Å into the Al₀.₂₅Ga₀.₇₅N from interface 2: N2, 0.0 Å from the defect's centre, with bonds to two Ga and one Al", "HSE06": -2.89, "r²SCAN": -2.84, "PBEsol": -2.67}], "agreement": {"margin": 0.1, "all methods": {"on_each_member's_sign": {"agree": 3, "disagree": 0}, "on_each_pair's_order": {"agree": 2, "disagree": 0, "too_close_to_tell": 1}}, "r²SCAN against HSE06": {"on_each_member's_sign": {"agree": 3, "disagree": 0}, "on_each_pair's_order": {"agree": 2, "disagree": 0, "too_close_to_tell": 1}, "mean_difference": 0.0533, "mean_absolute_difference_as_percent_of_the_mean_size": 2.3, "mean_absolute_difference_in_changes_between_members_as_percent_of_their_mean_size": 1.9}, "PBEsol against HSE06": {"on_each_member's_sign": {"agree": 3, "disagree": 0}, "on_each_pair's_order": {"agree": 2, "disagree": 0, "too_close_to_tell": 1}, "mean_difference": 0.193, "mean_absolute_difference_as_percent_of_the_mean_size": 8.3, "mean_absolute_difference_in_changes_between_members_as_percent_of_their_mean_size": 5.0}}}, {"quantity": "the change that the defect makes in an atom's Al 2p binding energy, in eV, with the defect in charge 0", "methods_and_checks": ["XPS binding energies by ΔSCF in VASP 6.6.1, with plane waves to 420 eV and PAW potentials, in the screened hybrid HSE06, the meta-GGA r²SCAN and the GGA PBEsol, each self-consistent. A binding energy is the total energy with one core electron taken from one atom, less the ground state's, with the atoms held. The valence electrons relax about the hole. The hole is spherical and has no spin, and the other core electrons are frozen, so there are no multiplets, spin–orbit splittings, satellites or widths. The structures were relaxed beforehand in our DFT code's HSE06. The runs have the one k-point (¼, ¼, ¼). The electron leaves the cell, and the hole's periodic images are removed by this study's own solution of Komsa and Pasquarello's model, with the layers' calculated optical permittivities. That leaves a lone hole at its nearest interface, with the thick layer on each side going on for ever, and with any layer of under 8.5 Å between them as it is. No layer has free carriers. The defect has the lowest form that a search found near its site, from starts that were built by rule or proposed by learned potentials. It's named as it was built, and its bonds show what it became. Only a few of the added and near atoms have a hole. Most near ones were picked for a bond to an added atom or for the largest change of their potential in our DFT code, so they aren't typical. Each charge has the spin that a search for lower electronic states found in our DFT code, and keeps it with the hole. Of the charges that stayed at the defect, those given are up to three that HSE06 has lowest as the Fermi level crosses the gap of Al₀.₂₅Ga₀.₇₅N, with the one at its top, and the neutral one of a bare O vacancy. None under −4 was tried, and those over +4 only for some impurities and added protons. The defect's own images are removed by that model too, with static permittivities, and its cell is lined up with the clean stack at the far atoms. Each binding energy is calculated as a difference from the same line in a gas, and put on an absolute scale by the measured Al 2p at 79.33 eV in Al(C₅H₇O₂)₃ (as given in Schaaf, Lawrence Berkeley Laboratory preprint LBL-4176, 1975, on an old scale that is probably about 0.2 eV low). A shift uses no measured value. The valence edge of Al₀.₂₅Ga₀.₇₅N is its bulk's, at the layer's middle in the clean stack, in each functional's own bands, and a crystal's includes spin–orbit coupling. Its distance from this cell's last filled level is our DFT code's, with r²SCAN's for PBEsol. A measurement from the Fermi level is higher by that level's height over the edge. Against measurements, this study's HSE06 values (r²SCAN's at metals) were off on average by 0.32 eV (28.4%) in 55 shifts of atoms at interfaces or defects (with the right sign in 50 of the 51 of 0.3 eV or more), 0.33 eV (12.1%) in 16 shifts between layers (with the right sign in 16 of the 16 of 0.3 eV or more) and 0.42 eV (42% of a typical shift of 1 eV) in 38 lines counted from another element's or from a metal's Fermi level. Our marks are 25% with nine right signs in ten for each of the first two groups, and 0.5 eV for the third. By those, the first misses. Without GeO₂'s values, whose miss led us to change Ge's PAW file, the first group was 0.29 eV (26.6%) off, and the first misses. 49 more measured values have no calculated one. A measured peak's assignment to a bonding is itself often inferred, and some were measured on another shell, as Ga's and Ge's 3d. As a test of the frozen core, HSE06's shifts between gas molecules were set against all-electron ΔSCF in PySCF: Al 2p was, on average over 2 shifts, 0.15 eV (12%) off. Each value is one atom's, in one small model, and atoms of one bonding differ by a few tenths of an eV in a glass. The core is frozen but for the hole."], "members": [{"member": "a dangling bond on N, backed by two Al and one Ga (built at H174), 1.0 Å into the Al₀.₂₅Ga₀.₇₅N from interface 2: Al30, 1.9 Å from the defect's centre, with bonds to four N", "HSE06": -0.02}, {"member": "a dangling bond on N, backed by two Ga and one Al (built at H175), 1.1 Å into the Al₀.₂₅Ga₀.₇₅N from interface 2: Al16, 1.9 Å from the defect's centre, with bonds to four N", "HSE06": -0.07}]}, {"quantity": "the change that the defect makes in an atom's Al 2p binding energy, in eV, with the defect in charge −1", "methods_and_checks": ["XPS binding energies by ΔSCF in VASP 6.6.1, with plane waves to 420 eV and PAW potentials, in the screened hybrid HSE06, the meta-GGA r²SCAN and the GGA PBEsol, each self-consistent. A binding energy is the total energy with one core electron taken from one atom, less the ground state's, with the atoms held. The valence electrons relax about the hole. The hole is spherical and has no spin, and the other core electrons are frozen, so there are no multiplets, spin–orbit splittings, satellites or widths. The structures were relaxed beforehand in our DFT code's HSE06. The runs have the one k-point (¼, ¼, ¼). The electron leaves the cell, and the hole's periodic images are removed by this study's own solution of Komsa and Pasquarello's model, with the layers' calculated optical permittivities. That leaves a lone hole at its nearest interface, with the thick layer on each side going on for ever, and with any layer of under 8.5 Å between them as it is. No layer has free carriers. The defect has the lowest form that a search found near its site, from starts that were built by rule or proposed by learned potentials. It's named as it was built, and its bonds show what it became. Only a few of the added and near atoms have a hole. Most near ones were picked for a bond to an added atom or for the largest change of their potential in our DFT code, so they aren't typical. Each charge has the spin that a search for lower electronic states found in our DFT code, and keeps it with the hole. Of the charges that stayed at the defect, those given are up to three that HSE06 has lowest as the Fermi level crosses the gap of Al₀.₂₅Ga₀.₇₅N, with the one at its top, and the neutral one of a bare O vacancy. None under −4 was tried, and those over +4 only for some impurities and added protons. The defect's own images are removed by that model too, with static permittivities, and its cell is lined up with the clean stack at the far atoms. Each binding energy is calculated as a difference from the same line in a gas, and put on an absolute scale by the measured Al 2p at 79.33 eV in Al(C₅H₇O₂)₃ (as given in Schaaf, Lawrence Berkeley Laboratory preprint LBL-4176, 1975, on an old scale that is probably about 0.2 eV low). A shift uses no measured value. The valence edge of Al₀.₂₅Ga₀.₇₅N is its bulk's, at the layer's middle in the clean stack, in each functional's own bands, and a crystal's includes spin–orbit coupling. Its distance from this cell's last filled level is our DFT code's, with r²SCAN's for PBEsol. A measurement from the Fermi level is higher by that level's height over the edge. Against measurements, this study's HSE06 values (r²SCAN's at metals) were off on average by 0.32 eV (28.4%) in 55 shifts of atoms at interfaces or defects (with the right sign in 50 of the 51 of 0.3 eV or more), 0.33 eV (12.1%) in 16 shifts between layers (with the right sign in 16 of the 16 of 0.3 eV or more) and 0.42 eV (42% of a typical shift of 1 eV) in 38 lines counted from another element's or from a metal's Fermi level. Our marks are 25% with nine right signs in ten for each of the first two groups, and 0.5 eV for the third. By those, the first misses. Without GeO₂'s values, whose miss led us to change Ge's PAW file, the first group was 0.29 eV (26.6%) off, and the first misses. 49 more measured values have no calculated one. A measured peak's assignment to a bonding is itself often inferred, and some were measured on another shell, as Ga's and Ge's 3d. As a test of the frozen core, HSE06's shifts between gas molecules were set against all-electron ΔSCF in PySCF: Al 2p was, on average over 2 shifts, 0.15 eV (12%) off. Each value is one atom's, in one small model, and atoms of one bonding differ by a few tenths of an eV in a glass. The core is frozen but for the hole."], "members": [{"member": "a dangling bond on N, backed by two Al and one Ga (built at H174), 1.1 Å into the Al₀.₂₅Ga₀.₇₅N from interface 2: Al30, 1.8 Å from the defect's centre, with bonds to four N", "HSE06": -1.09, "r²SCAN": -1.06, "PBEsol": -1.0}, {"member": "a dangling bond on N, backed by two Ga and one Al (built at H175), 1.0 Å into the Al₀.₂₅Ga₀.₇₅N from interface 2: Al16, 1.8 Å from the defect's centre, with bonds to four N", "HSE06": -1.19, "r²SCAN": -1.15, "PBEsol": -1.1}], "agreement": {"margin": 0.1, "all methods": {"on_each_member's_sign": {"agree": 2, "disagree": 0}, "on_each_pair's_order": {"agree": 0, "disagree": 0, "too_close_to_tell": 1}}, "r²SCAN against HSE06": {"on_each_member's_sign": {"agree": 2, "disagree": 0}, "on_each_pair's_order": {"agree": 0, "disagree": 0, "too_close_to_tell": 1}, "mean_difference": 0.035, "mean_absolute_difference_as_percent_of_the_mean_size": 3.1, "mean_absolute_difference_in_changes_between_members_as_percent_of_their_mean_size": null}, "PBEsol against HSE06": {"on_each_member's_sign": {"agree": 2, "disagree": 0}, "on_each_pair's_order": {"agree": 0, "disagree": 0, "too_close_to_tell": 1}, "mean_difference": 0.09, "mean_absolute_difference_as_percent_of_the_mean_size": 7.9, "mean_absolute_difference_in_changes_between_members_as_percent_of_their_mean_size": null}}}]}